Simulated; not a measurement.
{"formula": "VW2Mo5", "space_group": "I4/mmm", "property": "electric field gradients and quadrupole couplings", "method": {"name": "r²SCAN", "program": "dft", "known_error": "In our tests on 74 crystals, 83 quadrupole couplings of various elements lay typically 10% from the measured ones, and within 25% four times in five, though small ones can be far off."}, "notes": ["The gradients are for atoms at rest. Vzz is the tensor's principal value of largest size. A coupling is the size of eQVzz/h, for the isotope's tabulated quadrupole moment Q (Stone, IAEA, INDC(NDS)-0833, 2021). A site's number counts its element's sites in the structure's order.", "Spin–orbit coupling is left out, which can move the gradients at and beside W. In our tests it moved some heavy elements' by next to nothing, and Bi's in Bi₂Se₃ by over half.", "We haven't compared a gradient at W with measurement, so the known error doesn't cover it."], "caution": "Some of these results are doubtful; see the notes after them.", "values": {"sites": {"V": {"Vzz_1e21_V_per_m2": 0.12, "asymmetry": 0.0, "Vzz_axis": "along c", "isotope": "51V", "quadrupole_coupling_size_MHz": 0.148, "highest_NQR_line_MHz": 0.032}, "W": {"Vzz_1e21_V_per_m2": 1.3, "asymmetry": 0.24}, "Mo1": {"Vzz_1e21_V_per_m2": -0.1, "asymmetry": 0.0, "isotope": "95Mo", "quadrupole_coupling_size_MHz": 0.051, "highest_NQR_line_MHz": 0.015}, "Mo2": {"Vzz_1e21_V_per_m2": 1.82, "asymmetry": 0.99, "isotope": "95Mo", "quadrupole_coupling_size_MHz": 0.97, "highest_NQR_line_MHz": 0.257}}}, "structure": {"cell": {"a": 6.274, "c": 6.27}, "sites": [["V", "2a", 0, 0, 0], ["W", "4c", 0, 0.5, 0], ["Mo", "2b", 0, 0, 0.5], ["Mo", "8f", 0.25, 0.25, 0.25]], "relaxed_in": "r²SCAN", "starting_structure": "a calculated one from the Alexandria database"}, "ground_state": {"method": "r²SCAN", "program": "dft", "energy_above_hull_meV_per_atom": 7, "magnetic_order": "none"}, "notes_on_the_results": {"notes": ["At V, a coarser mesh of k-points changes the gradient by 23%.", "By Löwdin's projections, V's d orbitals hold 3.84 electrons, and dxy + dx²−y² − (dxz + dyz)/2 − dz² is −0.01, with z along the axis of Vzz. These counts move charge from anions to cations, so they compare only between sites with like neighbours, and to about 0.03 electron. A positive imbalance makes Vzz more positive, but uneven p orbitals, which aren't counted, often outweigh it.", "At W, Mo1 and Mo2, a coarser mesh of k-points may change the gradient by up to a quarter, or by 0.04 × 10²¹ V/m² where it is small.", "Where the asymmetry is near 1, Vzz's sign and axis say little."]}, "run_times": {"this_property": ["r²SCAN single point with electric field gradients (8 atoms, 15×15×15 k-mesh): 13 s on 16 vCPUs (AMD EPYC).", "r²SCAN single point with electric field gradients (8 atoms, 1,372 k-points): 27 s on 4 vCPUs (AMD EPYC).", "r²SCAN single point (8 atoms, 9×9×9 k-mesh): 20 s on 4 vCPUs (AMD EPYC).", "Together these used 6.6 vCPU-minutes."]}}